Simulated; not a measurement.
{"formula": "La6IrP2Se3", "space_group": "C2/m", "property": "electric field gradients and quadrupole couplings", "method": {"name": "r²SCAN+rVV10", "program": "dft", "known_error": "These runs use's own PAW data, which differ from the ground state's."}, "notes": ["The gradients are for atoms at rest. Vzz is the tensor's principal value of largest size. A coupling is the size of eQVzz/h, for the isotope's tabulated quadrupole moment Q (Stone, IAEA, INDC(NDS)-0833, 2021). A site's number counts its element's sites in the structure's order.", "Spin–orbit coupling is left out, which can move the gradients at and beside Ir. In our tests it moved some heavy elements' by next to nothing, and Bi's in Bi₂Se₃ by over half."], "caution": "Some of these results are doubtful; see the notes after them.", "values": {"sites": {"La1": {"Vzz_1e21_V_per_m2": 5.35, "asymmetry": 0.22, "isotope": "139La", "quadrupole_coupling_size_MHz": 26.6, "highest_NQR_line_MHz": 5.68}, "La2": {"Vzz_1e21_V_per_m2": -0.6, "asymmetry": 0.14, "isotope": "139La", "quadrupole_coupling_size_MHz": 2.99, "highest_NQR_line_MHz": 0.64}, "La3": {"Vzz_1e21_V_per_m2": 2.65, "asymmetry": 0.4, "isotope": "139La", "quadrupole_coupling_size_MHz": 13.2, "highest_NQR_line_MHz": 2.78}, "Ir": {"Vzz_1e21_V_per_m2": 21.1, "asymmetry": 0.45, "Vzz_axis": "towards a neighbouring La", "isotope": "191Ir", "quadrupole_coupling_size_MHz": 415, "highest_NQR_line_MHz": 215}, "P": {"Vzz_1e21_V_per_m2": 0.79, "asymmetry": 0.82}, "Se1": {"Vzz_1e21_V_per_m2": -1.15, "asymmetry": 0.33}, "Se2": {"Vzz_1e21_V_per_m2": 0.61, "asymmetry": 0.94}}}, "structure": {"cell": {"a": 18.647, "b": 4.246, "c": 8.692, "beta": 104.09}, "sites": [["La", "4i", 0.158, 0, 0.09], ["La", "4i", 0.1707, 0, 0.5759], ["La", "4i", 0.4976, 0, 0.7619], ["Ir", "2a", 0, 0, 0], ["P", "4i", 0.334, 0, 0.6639], ["Se", "2c", 0, 0, 0.5], ["Se", "4i", 0.3302, 0, 0.1662]], "relaxed_in": "r²SCAN+rVV10", "starting_structure": "a calculated one from the Alexandria database"}, "ground_state": {"method": "r²SCAN+rVV10", "program": "dft", "energy_above_hull_meV_per_atom": 26, "magnetic_order": "none"}, "notes_on_the_results": {"notes": ["By Löwdin's projections in the DFT code, Ir's d orbitals hold 8.18 electrons, and dxy + dx²−y² − (dxz + dyz)/2 − dz² is +0.05, with z along the axis of Vzz. These counts move charge from anions to cations, so they compare only between sites with like neighbours, and to about 0.03 electron. A positive imbalance makes Vzz more positive, but uneven p orbitals, which aren't counted, often outweigh it.", "The gradient at Ir is less sure than the known error says.", "At La1, La2, La3, P, Se1 and Se2, a coarser mesh of k-points may change the gradient by up to a quarter, or by 0.04 × 10²¹ V/m² where it is small.", "Where the asymmetry is near 1, Vzz's sign and axis say little."]}, "run_times": {"this_property": ["r²SCAN+rVV10 single point with electric field gradients (12 atoms, 600 k-points): 4.0 min on 4 vCPUs (Intel Xeon).", "r²SCAN+rVV10 single point with electric field gradients on a coarser k-mesh as a check (12 atoms, 288 k-points): 2.6 min on 4 vCPUs (Intel Xeon).", "r²SCAN+rVV10 single point (12 atoms, 288 k-points): 16 s on 16 vCPUs (AMD EPYC).", "Together these used 30 vCPU-minutes."]}}